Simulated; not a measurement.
{"formula": "BiAu3O6", "space_group": "C2/m", "property": "lattice thermal conductivity", "of": {"temperature_K": 600}, "method": {"name": "the phonons' Boltzmann equation with three-phonon, four-phonon and isotope scattering, and wave-like tunnelling between branches, on forces from r²SCAN", "program": "The DFT code, phono3py 4.13 and FourPhonon 1.3, with our own scripts for the force constants", "known_error": "In our test of r²SCAN near 300 K on 7 crystals with such strongly damped phonons, it was typically a factor of 1.4 from the measured value, and mostly too low."}, "notes": ["The crystal is taken as perfectly ordered, and any mixing of its elements on one kind of site, as in a solid solution, would usually lower the conductivity, and greatly if their masses differ widely.", "The conductivity is a mean over directions, for the perfect lattice as it is at 0 K, whether or not that survives to this temperature.", "The force constants were fitted to the forces in 142 randomly displaced supercells, with Born charges found by perturbation theory with r²SCAN.", "The strongest bonds set the cubic forces' share, which says little of a loosely held atom.", "The carriers' medians are weighted by the heat that each mode carries, and that of the free path needn't be the product of the other two. These medians follow whichever modes still carry the heat, so more scattering can raise them.", "The carriers' speed along a direction is only its part that way, and the figures that name no direction are of the mean.", "Branches are counted from the lowest at each wavevector.", "The phonons' mesh has 910 wavevectors, and a listed mode's share of the heat is that of all its equivalent wavevectors together. The modes nearest Γ also stand for the longer waves that the mesh misses, so their shares, and those of the lowest frequencies, depend on the mesh. The four-phonon rates are sampled at random, so the lifetime and share of a mode that is scattered mostly that way can be far off.", "Tunnelling between branches is in the conductivity, and is left out of the shares of the heat and of the medians.", "An element's sites are numbered in the order in which the structure lists them.", "Wavevectors q are in the reciprocal axes of the conventional cell.", "The vibrations are calculated without spin–orbit coupling, which can shift them with such heavy atoms."], "caution": "Some of these results are doubtful; see the notes after them.", "structure": {"cell": {"a": 10.255, "b": 6.961, "c": 4.102, "beta": 94.91}, "sites": [["Bi", "2a", 0, 0, 0], ["Au", "2b", 0, 0.5, 0], ["Au", "4f", 0.25, 0.25, 0.5], ["O", "4i", 0.1521, 0, 0.555], ["O", "8j", 0.1233, 0.286, 0.1115]], "relaxed_in": "r²SCAN", "starting_structure": "a guess, made by putting other elements into another crystal's structure, and relaxing or resizing it with learned potentials"}, "values": {"conductivity_W_per_m_K": 1.9, "conductivity_by_axis_W_per_m_K": {"a": 1.8, "b": 2.6, "c": 1.2}, "principal_conductivities_W_per_m_K": [0.67, 2.5, 2.6], "isotopically_pure_conductivity_W_per_m_K": 1.9, "conductivity_in_100_nm_grains_W_per_m_K": 1.7, "conductivity_by_axis_within_one_100_nm_grain_W_per_m_K": {"a": 1.5, "b": 2.4, "c": 1.1}, "frequency_below_which_heat_is_carried_in_100_nm_grains_cm-1": {"50%": 61, "90%": 407}, "percent_of_heat_by_the_lowest_three_branches_in_100_nm_grains": 55, "lattice_thermal_diffusivity_mm2_per_s": 0.72, "isochoric_heat_capacity_MJ_per_m3_K": 2.66, "heat_carriers": {"median_free_path_nm": 5.5, "median_speed_km_per_s": 2.2, "median_lifetime_ps": 2.7, "percent_of_heat_capacity_that_carries_half_the_heat": 2.0}, "heat_carriers_along_the_best_direction": {"median_speed_km_per_s": 1.9, "median_lifetime_ps": 2.1, "percent_of_heat_capacity_that_carries_half_the_heat": 1.7}, "heat_carriers_along_the_worst_direction": {"median_speed_km_per_s": 1.1, "median_lifetime_ps": 2.5, "percent_of_heat_capacity_that_carries_half_the_heat": 1.0}, "frequency_below_which_heat_is_carried_cm-1": {"50%": 51, "90%": 292}, "percent_of_heat_by_frequency_cm-1": {"0 to 50": 48, "50 to 100": 23, "100 to 150": 10, "150 to 200": 6, "200 to 250": 1, "250 to 300": 1, "300 to 350": 1, "350 to 400": 0, "400 to 450": 1, "450 to 500": 3, "over 500": 5}, "percent_of_heat_by_branch": {"1": 14, "2": 32, "3": 15, "4": 6, "5": 2, "6": 3, "7 to 30": 29}, "modes_that_carry_the_most_heat": [{"branch": 2, "at": "q = (1/5, 0, 0)", "equivalent_wavevectors": 2, "frequency_cm-1": 16, "speed_km_per_s": 2.7, "lifetime_ps": 61, "percent_of_heat": 3.5}, {"branch": 2, "at": "q = (0, 0, 1/13)", "equivalent_wavevectors": 2, "frequency_cm-1": 12, "speed_km_per_s": 2.5, "lifetime_ps": 46, "percent_of_heat": 2.0}, {"branch": 2, "at": "q = (0, 1/7, 0)", "equivalent_wavevectors": 2, "frequency_cm-1": 19, "speed_km_per_s": 2.7, "lifetime_ps": 30, "percent_of_heat": 1.8}, {"branch": 2, "at": "q = (1/5, 1/7, −1/13)", "equivalent_wavevectors": 4, "frequency_cm-1": 22, "speed_km_per_s": 2.4, "lifetime_ps": 21, "percent_of_heat": 1.6}, {"branch": 3, "at": "q = (0, 1/7, 0)", "equivalent_wavevectors": 2, "frequency_cm-1": 33, "speed_km_per_s": 4.8, "lifetime_ps": 8.2, "percent_of_heat": 1.6}, {"branch": 3, "at": "q = (0, 1/7, 1/13)", "equivalent_wavevectors": 4, "frequency_cm-1": 38, "speed_km_per_s": 4.5, "lifetime_ps": 5.5, "percent_of_heat": 1.5}, {"branch": 2, "at": "q = (1/5, 1/7, 0)", "equivalent_wavevectors": 4, "frequency_cm-1": 24, "speed_km_per_s": 2.7, "lifetime_ps": 14, "percent_of_heat": 1.4}, {"branch": 3, "at": "q = (1/5, 0, 0)", "equivalent_wavevectors": 2, "frequency_cm-1": 28, "speed_km_per_s": 4.4, "lifetime_ps": 8.2, "percent_of_heat": 1.2}], "heat_capacity_weighted_anharmonic_linewidth_percent_of_frequency": 7.7, "cubic_forces_at_classical_thermal_displacements_percent_of_harmonic": 21, "four_phonon_percent_of_heat_carrying_phonons_scattering": 19, "tunnelling_percent_of_conductivity": 22}, "ground_state": {"method": "r²SCAN", "program": "dft", "energy_above_hull_meV_per_atom": 0, "magnetic_order": "none"}, "notes_on_the_results": {"notes": ["The direction of the lowest principal value lies 33° from c.", "The conductivity would be 23% higher without four-phonon scattering, and 1% lower in the relaxation-time approximation.", "Our own correction for the longest sound waves, which phono3py's mesh samples poorly, gives 8% of the conductivity.", "The grains' walls are taken to scatter every phonon. The conductivity in grains includes 0.42 W/(m K) of tunnelling, which was calculated again with the walls' scattering added to the modes' widths. The values by axis within one grain include tunnelling.", "Tunnelling isn't calculated again for the mean values without four-phonon scattering and with one isotope of each element, but is held at 0.42 W/(m K).", "By the fitted force constants, the lowest optical mode at Γ is 47 cm⁻¹, moving the atoms mostly along c, with 76% of its kinetic energy on Bi and 21% on Au (11% on Au2 and 10% on Au1); and the lowest mode of the waves that double the cell, at q = (1/2, 1/2, 0), is 31 cm⁻¹, with 51% of its kinetic energy on Bi, 35% on Au (35% on Au2) and 13% on O. Under 40 cm⁻¹ the fit can be off by tens of cm⁻¹, and can hide a weak instability. A mode can be low because its atoms are heavy, so these shares needn't show which atom is held most loosely.", "At 600 K its phonons are strongly damped. Heat then also shifts their frequencies, which is left out, and can change the value by a third or more.", "A separate calculation of its harmonic spectrum, by frozen waves, found no imaginary mode at its own wavevectors.", "The remaining notes are on the crystal's structure and ground state.", "The crystal's relaxation began in space group P-1 with 10 atoms in the primitive cell, and ended within 0.03 Å of the higher symmetry of space group C2/m.", "In r²SCAN, a gap as narrow as this crystal's is often half the real one, or less."]}, "run_times": {"this_property": ["Drawing of randomly displaced supercells: 2 s on 4 vCPUs (AMD EPYC).", "r²SCAN single point, 146 runs: from 10 s (30 atoms, 48 k-points) to 73 s (50 atoms, 72 k-points) on 16 vCPUs, summing to 62 min.", "r²SCAN DFPT permittivity and Born charges with their ground state (10 atoms, 160 k-points, 192-point k-mesh for the field's response in a reduced basis, 480-point k-mesh for the sum of the electric susceptibility): 5.0 min on 16 vCPUs (Intel Xeon).", "phono3py and FourPhonon, phonon Boltzmann transport with three-phonon scattering and randomly sampled four-phonon processes, after a fit of force constants to given forces (10 atoms, 910 three-phonon q-points): 4.2 min on 16 vCPUs (AMD EPYC).", "Together these used 19 vCPU-hours."]}}